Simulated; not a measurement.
{"formula": "TiGaAl", "space_group": "I4_1/amd", "property": "relaxed structure and formation energy", "method": {"name": "r²SCAN", "program": "dft", "known_error": "On alloys and other crystals with few anions or none in our tests, it missed measured formation enthalpies by 0.05 eV per atom and volumes by 1.5% on average. Its competing phases and elements may have used one too. Put on one zero, their energies agreed within 0.13 meV per atom in nine of ten, but about one magnetic run in fifty ended in another state."}, "notes": ["A learned potential took the relaxation's first steps, and DFT finished it. No distortion of lower symmetry was looked for, except any that an order of spins or orbitals brings, so the crystal may be unstable against one.", "The hull is built from a list of measured and predicted phases of these elements, in the same method. Most of those were relaxed by a learned potential and then loosely by DFT, which in a few left the potential's cell as it was.", "In our tests the cohesive energies of 22 transition metals missed by 0.4 eV per atom on average, and a compound carries its elements' errors in proportion.", "The states at the Fermi level are averaged over about 0.1 eV.", "The formation energy is relative to ω-Ti (lower in r²SCAN than its usual form), α-Ga and fcc Al.", "Our list of phases has no other structure of this formula, so none was compared."], "structure": {"origin_choice": 2, "cell": {"a": 3.938, "c": 24.096}, "sites": [["Ti", "8e", 0, 0.25, 0.2984], ["Ga", "8e", 0, 0.25, 0.1247], ["Al", "8e", 0, 0.25, 0.7874]], "relaxed_in": "r²SCAN", "before_relaxation": {"source": "a calculated one from the Open Quantum Materials Database", "space_group": "I4_1/amd", "origin_choice": 2, "cell": {"a": 3.958, "c": 24.216}, "sites": [["Ti", "8e", 0, 0.25, 0.2982], ["Ga", "8e", 0, 0.25, 0.1246], ["Al", "8e", 0, 0.25, 0.7871]]}}, "values": {"formation_energy_eV_per_atom": -0.481, "energy_above_hull_meV_per_atom": 0, "cohesive_energy_eV_per_atom": 4.19, "band_gap_eV": 0.0, "states_at_fermi_level_per_eV_per_atom": 0.33, "unenhanced_sommerfeld_coefficient_mJ_per_K2_per_mol_of_atoms": 0.78, "density_g_per_cm3": 5.14, "volume_Å3_per_atom": 15.57, "magnetic_order": "none", "dimensions_of_bonding": 3, "is_polar": false, "nearest_neighbours_Å": {"Al–Al": 2.67, "Ti–Ga": 2.69}, "neighbours": {"Ti": "4 Ga (2 at 2.69 and 2 at 2.70 Å), 6 Al (4 at 2.80 and 2 at 2.86 Å) and 2 Ti at 3.05 Å [cuboctahedron]", "Ga": "4 Ti (2 at 2.69 and 2 at 2.70 Å), 4 Ga at 2.78 Å and 4 Al (2 at 2.88 and 2 at 2.89 Å) [cuboctahedron]", "Al": "2 Al at 2.67 Å, 6 Ti (4 at 2.80 and 2 at 2.86 Å) and 4 Ga (2 at 2.88 and 2 at 2.89 Å) [cuboctahedron]"}, "lowest_mixture_of_other_formulas": [{"formula": "Ti2Ga3", "space_group": "P4/m", "share_of_atoms": 0.556, "formation_energy_eV_per_atom": -0.507, "structure_is_from": "the Materials Project"}, {"formula": "TiAl3", "space_group": "I4/mmm", "share_of_atoms": 0.444, "formation_energy_eV_per_atom": -0.44}], "energy_above_that_mixture_meV_per_atom": -4}, "notes_on_the_results": {"notes": ["The relaxed crystal is itself among the listed phases, one from OQMD.", "No lower state came from starting with parallel or opposed spins."]}, "run_times": {"relaxation_and_ground_state": ["The learned potential PET-MAD, first guess at the structure, which DFT may not use (12 atoms): 10 s on 4 vCPUs (Intel Xeon).", "r²SCAN single point, 9 runs (12 atoms): from 8 s to 66 s (both of those: 243 k-points, spin-polarised, light settings) on 4 vCPUs, summing to 3.4 min.", "r²SCAN single point, 3 runs (spin-polarised, light settings): from 8 s (12 atoms, 243 k-points) to 13 s (24 atoms, 100 k-points) on 16 vCPUs (AMD EPYC), summing to 33 s.", "r²SCAN relaxation (12 atoms, 200 k-points, 5 steps): 18 s on 4 vCPUs (Intel Xeon Platinum 8488C).", "r²SCAN single point with band energies (12 atoms, 256 k-points, bands at 119 k-points): 27 s on 4 vCPUs (Intel Xeon Platinum 8488C).", "Together these used 26 vCPU-minutes."]}}